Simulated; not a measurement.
{"formula": "LaFe5", "space_group": "P6/mmm", "property": "relaxed structure and formation energy", "method": {"name": "r²SCAN", "program": "dft", "known_error": "On magnetic metals in our tests, it missed measured formation enthalpies by 0.08 eV per atom and volumes by 2% on average. Its competing phases and elements may have used any of our builds. Put on one zero, their energies agreed within 0.13 meV per atom in nine of ten, but about one magnetic run in fifty ended in another state."}, "notes": ["A learned potential took the relaxation's first steps, and DFT finished it. No distortion of lower symmetry was looked for, except any that an order of spins or orbitals brings, so the crystal may be unstable against one.", "The hull is built from a list of measured and predicted phases of these elements, in the same method. Most of those were relaxed by a learned potential and then loosely by DFT, which in a few left the potential's cell as it was.", "In our tests the cohesive energies of 22 transition metals missed by 0.4 eV per atom on average, and a compound carries its elements' errors in proportion.", "The states at the Fermi level are averaged over about 0.1 eV.", "A label such as Fe1 counts that element's sites, in the structure's order.", "Our list of phases has no other structure of this formula, so none was compared.", "r²SCAN puts the magnetic metals Cr, Fe and Co too low in energy beside many of their compounds, so one that has been made can seem unstable, most of all where that element is among its competing phases. In our tests, the formation energies of CoSb, Co₂P, Zr₂Co, HfCo₂, FeGe, FeSi and Cr₃Si lay about 0.1 to 0.2 eV per atom above measured ones, but those of Pt's alloys with Cr or Fe (CrPt₃, FePt, FePt₃ and Fe₃Pt) lay about as far below.", "r²SCAN can give a metal moments that are too large, or that the real one lacks, and can choose the wrong order."], "structure": {"cell": {"a": 5.301, "c": 3.937}, "sites": [["La", "1a", 0, 0, 0], ["Fe", "2c", "1/3", "2/3", 0], ["Fe", "3g", 0.5, 0, 0.5]], "relaxed_in": "r²SCAN", "before_relaxation": {"source": "a calculated one from the Alexandria database", "space_group": "P6/mmm", "cell": {"a": 5.183, "c": 3.969}, "sites": [["La", "1a", 0, 0, 0], ["Fe", "2c", "1/3", "2/3", 0], ["Fe", "3g", 0.5, 0, 0.5]]}}, "values": {"formation_energy_eV_per_atom": 0.127, "energy_above_hull_meV_per_atom": 127, "cohesive_energy_eV_per_atom": 4.42, "band_gap_eV": 0.0, "states_at_fermi_level_per_eV_per_atom": 0.81, "unenhanced_sommerfeld_coefficient_mJ_per_K2_per_mol_of_atoms": 1.91, "density_g_per_cm3": 7.25, "volume_Å3_per_atom": 15.97, "magnetic_order": "ferromagnetic", "kind_of_order_is_decided_in_this_method": true, "net_moment_μB_per_formula_unit": 12.37, "dimensions_of_bonding": 3, "is_polar": false, "nearest_neighbours_Å": {"Fe–Fe": 2.49, "La–Fe": 3.06}, "neighbours": {"La": "18 Fe (6 at 3.06 and 12 at 3.30 Å) and 2 La at 3.94 Å", "Fe1": "9 Fe (6 at 2.49 and 3 at 3.06 Å) and 3 La at 3.06 Å", "Fe2": "8 Fe (4 at 2.49 and 4 at 2.65 Å) and 4 La at 3.30 Å [icosahedron]"}, "lowest_mixture_of_other_formulas": [{"formula": "Fe", "share_of_atoms": 0.833}, {"formula": "La", "share_of_atoms": 0.167}], "energy_above_that_mixture_meV_per_atom": 127}, "notes_on_the_results": {"notes": ["The formation energy is relative to double hcp La and ferromagnetic bcc Fe.", "The relaxed crystal is itself among the listed phases, one built by analogy with a form of LaCo₅."]}, "run_times": {"relaxation_and_ground_state": ["The learned potential PET-OMat, first guess at the structure, which DFT may not use (6 atoms): 9 s on 4 vCPUs (AMD EPYC).", "r²SCAN single point, 3 runs (6 atoms, spin-polarised): from 9 s (150 k-points) to 21 s (441 k-points, light settings) on 4 vCPUs (AMD EPYC), summing to 39 s.", "r²SCAN relaxation (6 atoms, 490 k-points, spin-polarised, 8 steps): 17 s on 4 vCPUs (AMD EPYC).", "r²SCAN relaxation, 4 runs (spin-polarised): from 9 s (6 atoms, 1,300 k-points, 5 steps) to 66 s (12 atoms, 210 k-points, 7 steps) on 16 vCPUs (Intel Xeon), summing to 1.9 min.", "r²SCAN single point, 12 runs: from 3 s (6 atoms, 441 k-points, light settings) to 26 s (6 atoms, 441 k-points, spin-polarised, light settings) on 4 vCPUs (AMD EPYC), summing to 2.0 min.", "r²SCAN single point, 2 runs (12 atoms, spin-polarised): 19 s (245 k-points, light settings) and 30 s (448 k-points) on 16 vCPUs (Intel Xeon).", "r²SCAN relaxation (6 atoms, 576 k-points, spin-polarised, 4 steps): 31 s on 16 vCPUs (Intel Xeon).", "r²SCAN single point with band energies (6 atoms, 1,300 k-points, bands at 202 k-points, spin-polarised): 16 s on 16 vCPUs (Intel Xeon).", "Together these used 69 vCPU-minutes."]}}